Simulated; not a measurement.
{"formula": "Na2Be4(B2O5)(BO3)2", "space_group": "P1", "property": "the band gap in the modified Becke–Johnson potential, a semilocal stand-in for a hybrid", "method": {"name": "the mBJ potential, starting from the crystal as relaxed in r²SCAN", "program": "VASP 6.6.1", "run_in": "mBJ", "in_general": "Tran and Blaha's potential (2009) is made for gaps. It is self-consistent on the ground state's structure and magnetic order, without spin–orbit coupling. In our tests against measured gaps, it erred by 0.2 eV without bias for 29 common s–p semiconductors, where r²SCAN was 0.55 too low. mBJ averaged 0.7 too low for wide-gap insulators, 0.4 for empty d shells and 1.3 for copper(I). Open d shells can be far off. VASP gives the potential and its levels, and our own scripts find the band edges.", "caveats": ["The authors of mBJ fitted its two parameters to the measured band gaps of 23 solids, and this crystal may have been among them."]}, "values": {"band_gap_in_mBJ_in_eV": 8.15, "excess_of_the_least_direct_gap_over_the_band_gap_in_mBJ_in_eV": 0}, "structure": {"cell": {"a": 8.833, "b": 12.73, "c": 15.227, "alpha": 90, "beta": 89.98, "gamma": 69.61}, "sites": [["Na", "1a", 0, 0, 0], ["Na", "1a", 0.0038, 0.5012, 0.6624], ["Na", "1a", 0.0246, 0.4315, 0.2057], ["Na", "1a", 0.0282, 0.9516, 0.5334], ["Na", "1a", 0.1128, 0.5442, 0.9013], ["Na", "1a", 0.1223, 0.9852, 0.7621], ["Na", "1a", 0.1273, 0.4668, 0.4373], ["Na", "1a", 0.1839, 0.9072, 0.2991], ["Na", "1a", 0.475, 0.0304, 0.7975], ["Na", "1a", 0.5234, 0.485, 0.9381], ["Na", "1a", 0.5262, 0.9624, 0.2608], ["Na", "1a", 0.5279, 0.4134, 0.4033], ["Na", "1a", 0.623, 0.0028, 0.0396], ["Na", "1a", 0.6254, 0.513, 0.7014], ["Na", "1a", 0.6471, 0.96, 0.5085], ["Na", "1a", 0.6575, 0.4373, 0.1597], ["Be", "1a", 0.0341, 0.7934, 0.8874], ["Be", "1a", 0.0352, 0.264, 0.0613], ["Be", "1a", 0.0439, 0.2723, 0.5518], ["Be", "1a", 0.0623, 0.7396, 0.3931], ["Be", "1a", 0.0979, 0.1872, 0.8896], ["Be", "1a", 0.1036, 0.6871, 0.0554], ["Be", "1a", 0.1071, 0.1499, 0.3971], ["Be", "1a", 0.1124, 0.6582, 0.5622], ["Be", "1a", 0.2892, 0.2979, 0.8066], ["Be", "1a", 0.3009, 0.7772, 0.6369], ["Be", "1a", 0.3088, 0.2537, 0.3092], ["Be", "1a", 0.3149, 0.7701, 0.1462], ["Be", "1a", 0.3312, 0.1813, 0.6459], ["Be", "1a", 0.3337, 0.7, 0.809], ["Be", "1a", 0.3338, 0.1772, 0.1374], ["Be", "1a", 0.3586, 0.6506, 0.3028], ["Be", "1a", 0.5326, 0.2803, 0.0627], ["Be", "1a", 0.5395, 0.7896, 0.8976], ["Be", "1a", 0.5453, 0.253, 0.5557], ["Be", "1a", 0.5504, 0.7547, 0.39], ["Be", "1a", 0.5905, 0.1911, 0.8955], ["Be", "1a", 0.6067, 0.6686, 0.0521], ["Be", "1a", 0.6109, 0.6771, 0.5612], ["Be", "1a", 0.6182, 0.1462, 0.388], ["Be", "1a", 0.7911, 0.2928, 0.8114], ["Be", "1a", 0.8071, 0.7627, 0.1475], ["Be", "1a", 0.8076, 0.7856, 0.6382], ["Be", "1a", 0.8154, 0.2526, 0.3065], ["Be", "1a", 0.8282, 0.6971, 0.8055], ["Be", "1a", 0.8342, 0.1656, 0.1389], ["Be", "1a", 0.8356, 0.189, 0.6475], ["Be", "1a", 0.8544, 0.6542, 0.3127], ["B", "1a", 0.0611, 0.2392, 0.7244], ["B", "1a", 0.072, 0.725, 0.7249], ["B", "1a", 0.0782, 0.1944, 0.2259], ["B", "1a", 0.0829, 0.708, 0.2247], ["B", "1a", 0.3025, 0.2464, 0.9748], ["B", "1a", 0.3053, 0.4828, 0.0923], ["B", "1a", 0.3118, 0.7465, 0.9765], ["B", "1a", 0.3158, 0.9854, 0.9392], ["B", "1a", 0.3174, 0.4588, 0.2605], ["B", "1a", 0.3219, 0.9711, 0.1088], ["B", "1a", 0.3299, 0.9783, 0.6079], ["B", "1a", 0.3308, 0.2029, 0.4747], ["B", "1a", 0.3339, 0.7057, 0.4753], ["B", "1a", 0.3405, 0.9572, 0.4389], ["B", "1a", 0.3455, 0.4883, 0.7642], ["B", "1a", 0.3493, 0.4576, 0.5933], ["B", "1a", 0.5644, 0.7467, 0.7248], ["B", "1a", 0.5659, 0.2298, 0.7267], ["B", "1a", 0.5738, 0.2062, 0.2244], ["B", "1a", 0.5897, 0.6927, 0.2235], ["B", "1a", 0.8002, -0.0072, 0.8502], ["B", "1a", 0.8081, 0.2376, 0.9759], ["B", "1a", 0.8166, 0.7393, 0.9756], ["B", "1a", 0.8166, 0.4719, 0.5176], ["B", "1a", 0.8185, 0.2191, 0.4749], ["B", "1a", 0.8197, 0.9869, 0.682], ["B", "1a", 0.8203, 0.4553, 0.3519], ["B", "1a", 0.8259, 0.7197, 0.4742], ["B", "1a", 0.8353, 0.9627, 0.1821], ["B", "1a", 0.8403, 0.4889, 0.8478], ["B", "1a", 0.8436, 0.4695, 0.0161], ["B", "1a", 0.8674, 0.9475, 0.3512], ["O", "1a", 0.0045, 0.7116, 0.1469], ["O", "1a", 0.011, 0.177, 0.303], ["O", "1a", 0.0153, 0.6901, 0.302], ["O", "1a", 0.1875, 0.0192, 0.4155], ["O", "1a", 0.2017, 0.5281, 0.5681], ["O", "1a", 0.207, 0.255, 0.7239], ["O", "1a", 0.2096, 0.5592, 0.0358], ["O", "1a", 0.213, 0.7469, 0.7237], ["O", "1a", 0.2126, 0.0584, 0.8824], ["O", "1a", 0.2166, 0.2213, 0.225], ["O", "1a", 0.2191, 0.2618, 0.8975], ["O", "1a", 0.228, 0.2389, 0.0522], ["O", "1a", 0.2293, 0.7243, 0.2273], ["O", "1a", 0.23, 0.7574, 0.898], ["O", "1a", 0.2309, 0.7557, 0.0544], ["O", "1a", 0.2435, 0.7237, 0.5511], ["O", "1a", 0.244, 0.2238, 0.5513], ["O", "1a", 0.2465, 0.4749, 0.1771], ["O", "1a", 0.248, 0.2093, 0.3972], ["O", "1a", 0.2501, 0.9089, 0.6314], ["O", "1a", 0.2616, 0.4275, 0.7994], ["O", "1a", 0.2597, 0.9751, 0.0235], ["O", "1a", 0.2617, 0.6945, 0.3977], ["O", "1a", 0.2875, 0.3836, 0.3155], ["O", "1a", 0.307, 0.8949, 0.1667], ["O", "1a", 0.3531, 0.0534, 0.6643], ["O", "1a", 0.3835, 0.5667, 0.8118], ["O", "1a", 0.3952, 0.0453, 0.1312], ["O", "1a", 0.3954, 0.9694, 0.5231], ["O", "1a", 0.405, 0.4671, 0.6783], ["O", "1a", 0.408, 0.5202, 0.2862], ["O", "1a", 0.4456, 0.8858, 0.3818], ["O", "1a", 0.446, 0.3808, 0.5376], ["O", "1a", 0.4556, 0.412, 0.0695], ["O", "1a", 0.4638, 0.2333, 0.9766], ["O", "1a", 0.4673, 0.9207, 0.9149], ["O", "1a", 0.4752, 0.7231, 0.9738], ["O", "1a", 0.4836, 0.7498, 0.8022], ["O", "1a", 0.4881, 0.2237, 0.8043], ["O", "1a", 0.4902, 0.7023, 0.4764], ["O", "1a", 0.4906, 0.2167, 0.1474], ["O", "1a", 0.4958, 0.1791, 0.4753], ["O", "1a", 0.4993, 0.21, 0.6498], ["O", "1a", 0.5, 0.7202, 0.6492], ["O", "1a", 0.5066, 0.1834, 0.2998], ["O", "1a", 0.511, 0.6908, 0.1463], ["O", "1a", 0.5145, 0.6911, 0.302], ["O", "1a", 0.6921, 0.5385, 0.0362], ["O", "1a", 0.6962, 0.0611, 0.9089], ["O", "1a", 0.7063, 0.2532, 0.7264], ["O", "1a", 0.7098, 0.763, 0.7237], ["O", "1a", 0.7215, 0.2191, 0.2247], ["O", "1a", 0.719, 0.2582, 0.9005], ["O", "1a", 0.7242, 0.0171, 0.3835], ["O", "1a", 0.7269, 0.5504, 0.5747], ["O", "1a", 0.7318, 0.2397, 0.0546], ["O", "1a", 0.7349, 0.7502, 0.5494], ["O", "1a", 0.7359, 0.2242, 0.3968], ["O", "1a", 0.7365, 0.7452, 0.8977], ["O", "1a", 0.74, 0.222, 0.5525], ["O", "1a", 0.7407, 0.734, 0.0529], ["O", "1a", 0.743, 0.6965, 0.2239], ["O", "1a", 0.7449, -0.005, 0.7641], ["O", "1a", 0.7471, 0.7245, 0.3962], ["O", "1a", 0.7488, 0.8952, 0.164], ["O", "1a", 0.7517, 0.4604, 0.4355], ["O", "1a", 0.7586, 0.423, 0.8192], ["O", "1a", 0.7984, 0.3814, 0.2931], ["O", "1a", 0.8108, 0.9083, 0.6243], ["O", "1a", 0.8478, 0.039, 0.1225], ["O", "1a", 0.8659, 0.5661, 0.7936], ["O", "1a", 0.8998, 0.0571, 0.6614], ["O", "1a", 0.9064, 0.4774, 0.9326], ["O", "1a", 0.9051, 0.523, 0.3309], ["O", "1a", 0.9106, 0.9553, 0.2635], ["O", "1a", 0.9318, 0.3926, 0.075], ["O", "1a", 0.9519, 0.9243, 0.8726], ["O", "1a", 0.9696, 0.404, 0.5377], ["O", "1a", 0.9725, 0.7395, 0.9744], ["O", "1a", 0.9726, 0.2123, 0.9746], ["O", "1a", 0.9776, 0.2083, 0.4747], ["O", "1a", 0.9795, 0.8718, 0.4022], ["O", "1a", 0.9842, 0.2376, 0.6468], ["O", "1a", 0.9893, 0.2248, 0.8015], ["O", "1a", 0.9919, 0.685, 0.4757], ["O", "1a", 0.9972, 0.724, 0.8036], ["O", "1a", 1.0019, 0.7033, 0.6499], ["O", "1a", 1.003, 0.1926, 0.1473]], "relaxed_in": "r²SCAN", "starting_structure": "a measured one from the Crystallography Open Database"}, "notes_on_the_results": {"notes": ["Band gap in mBJ, by VASP, on the structure that r²SCAN gave: 8.15 eV, direct, at Γ.", "The potential's strength c, which follows from the cell's mean of |∇ρ|/ρ, is 1.46. Becke and Johnson's own potential has c = 1.", "Band gap in r²SCAN itself, by our DFT code in the ground state: 5.65 eV, direct, at Γ."]}, "run_times": {"this_calculation": ["VASP, mBJ ground state and band-edge search (168 atoms, 8 k-points): 2.0 h on 60 vCPUs (AMD EPYC)."]}}